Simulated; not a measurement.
{"formula": "Cd5MnBr12", "space_group": "C2/m", "property": "magnetic ordering temperature, exchange couplings and magnons", "method": {"name": "r²SCAN+U+rVV10 (U = 1.7 eV on Mn) fit to collinear orders' energies, with a classical Monte Carlo", "program": "The DFT code and UppASD 6.0.2", "known_error": "On oxides and fluorides with a U it was mostly too low, and came within a quarter of the measured ordering temperature for 7 of 9 in our first test but only 1 of 11 in a second, where it gave 0.1 to 2 times the measured one, and it was far too high for a ferromagnetic iodide."}, "notes": ["These values belong to the calculated collinear order, which may well not be the real one, and another order would have others.", "The couplings are from the energies of collinear orders, with the relaxed crystal held. 10 runs were made, in cells of up to 36 atoms. The k-meshes have 12 points.", "The model leaves out anisotropy, which can hold a collinear order against a small gain.", "The Curie–Weiss temperature is much rougher than an ordering temperature, and can have the wrong sign where couplings compete.", "A coupling's neighbours are the number of such pairs that an atom of its first site has, on average.", "With the same couplings, quantum spins S would have mean-field and Curie–Weiss temperatures (S + 1)/S times as large as these classical ones.", "With a U the couplings and magnons may still be too strong. Classical spins order too low, which can hide that in the temperature.", "The remaining notes are on the crystal's structure and ground state.", "In our tests on five chlorides and bromides, the gap in r²SCAN with a U was up to 1.5 eV too narrow.", "r²SCAN+U+rVV10 can choose the wrong magnetic order, or give one to a crystal that really has none."], "caution": "Some of these results are doubtful; see the notes after them.", "values": {"neel_temperature_K": null, "mean_field_temperature_K": null, "curie_weiss_temperature_K": -2.2, "model_keeps_the_order": false, "magnon_bandwidth_meV": null, "mean_spins_with_what_they_induce_μB": {"Mn": 5.0}, "chief_couplings": [{"pair": "Mn–Mn", "distance_Å": 6.86, "neighbours": 2, "spins": "parallel", "J_meV": -0.1}, {"pair": "Mn–Mn", "distance_Å": 6.86, "neighbours": 4, "spins": "opposed", "J_meV": -0.09}]}, "structure": {"cell": {"a": 6.861, "b": 11.884, "c": 12.763, "beta": 79.69}, "sites": [["Cd", "2a", 0, 0, 0], ["Cd", "4g", 0, 0.3333, 0], ["Cd", "4h", 0, 0.1667, 0.5], ["Mn", "2d", 0, 0.5, 0.5], ["Br", "4i", 0.1341, 0, 0.6227], ["Br", "4i", 0.2913, 0, 0.1255], ["Br", "8j", 0.1216, 0.3375, 0.6227], ["Br", "8j", 0.2084, 0.1668, 0.8745]], "relaxed_in": "r²SCAN+U+rVV10 (U = 1.7 eV on Mn)", "starting_structure": "a calculated one from the Alexandria database"}, "ground_state": {"method": "r²SCAN+U+rVV10", "program": "dft", "energy_above_hull_meV_per_atom": 1, "magnetic_order": "antiferromagnetic", "kind_of_order_is_decided_in_this_method": false}, "notes_on_the_results": {"notes": ["They are fitted to E = −Σ J e·e over pairs of unit vectors, so a positive J favours parallel spins. There are 3 couplings, out to 12.8 Å, which take in those of longer bonds. Of the couplings, 1 is too small to tell from none, and taken as none. The fit misses the energies by 0.01 meV per spin, where those energies span 0.39 meV per spin.", "All of one atom's couplings add up to: Mn +0.16 meV. In such a sum each counts as positive where it favours this order. In the model, parallel spins lie 0.36 meV per spin above this order, with the structure held.", "Cooled in UppASD, the model ends in a spiral or canted state, 0.06 meV per spin below this order. That gain is 41.6% of the cooled state's energy. In that state the Mn–Mn pairs at 6.86 Å that are parallel in this order have a mean cosine of −0.60, and the Mn–Mn pairs at 6.86 Å that are opposed in this order have a mean cosine of −0.45.", "In a classical Monte Carlo (UppASD) the cooled state orders at 0.34 K, against 1.1 K in mean field. Since that state isn't the collinear order that was calculated, neither of its temperatures is given as a value. In one direction its order has next to no stiffness, since its layers or chains are hardly coupled or since couplings cancel, and a lone layer or chain of such spins never quite orders. So the Monte Carlo's figure is only an estimate: the temperature at which the order spreads across the finite sample that was simulated, or across one of its layers. Whether and where the real crystal orders would depend on its anisotropy and on quantum fluctuations, which are left out.", "The remaining notes are on the crystal's structure and ground state.", "The magnetic order is undecided, since the lowest states are too close to rank with confidence."]}, "run_times": {"this_property": ["r²SCAN+U+rVV10 single point, 10 runs (36 atoms, 12 k-points, spin-polarised): 14 to 38 s each on 16 vCPUs, summing to 4.0 min.", "UppASD, classical Heisenberg Monte Carlo temperature scan with the model's ground state (2 spins and 6 couplings per cell, supercells of some thousands of spins): 56 s on 16 vCPUs (AMD EPYC).", "Together these used 80 vCPU-minutes."]}}